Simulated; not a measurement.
{"formula": "RbLuO2", "space_group": "P6_3/mmc", "property": "effective masses", "method": {"name": "r²SCAN without spin–orbit coupling or phonons, as the bare bands' conductivity masses, averaged over each edge's carriers at 300 K", "program": "The DFT code and BoltzTraP2 26.3.1", "known_error": "In our tests against HSE06 with spin–orbit coupling, r²SCAN's mean masses were 8% off for the electrons of 12 semiconductors and 13% off for the holes of nine, which were mostly too light."}, "notes": ["A carrier's mass is the harmonic mean over directions.", "The distance to the next band is the least at one k-point, among the states within 0.1 eV of the edge.", "r²SCAN puts lutetium's filled 4f level too high, so it may form the valence top here or mix into it, where a real crystal's doesn't.", "The remaining notes are on the crystal's structure and ground state.", "The gap in r²SCAN is typically 20 to 30% too narrow, by our tests."], "caution": "Some of these results are doubtful; see the notes after them.", "structure": {"cell": {"a": 3.399, "c": 12.961}, "sites": [["Rb", "2c", "1/3", "2/3", 0.25], ["Lu", "2a", 0, 0, 0], ["O", "4f", "1/3", "2/3", 0.5871]], "relaxed_in": "r²SCAN", "starting_structure": "a calculated one from the Alexandria database"}, "values": {"electron_mass_mₑ": 0.58, "electron_masses_by_direction_mₑ": {"in the ab plane": 0.55, "along c": 0.66}, "electron_density_of_states_mass_mₑ": 1.3, "effective_density_of_conduction_states_at_300_K_per_cm3": 3.9e+19, "conduction_bottom_at": "M", "distance_to_the_next_conduction_band_eV": 0.56, "hole_mass_mₑ": 2.3, "hole_masses_by_direction_mₑ": {"in the ab plane": 1.6, "along c": 19}, "hole_density_of_states_mass_mₑ": 6.9, "effective_density_of_valence_states_at_300_K_per_cm3": 4.5e+20, "valence_top_at": "Γ", "distance_to_the_next_valence_band_eV": 0.0}, "ground_state": {"method": "r²SCAN", "program": "dft", "energy_above_hull_meV_per_atom": 0, "magnetic_order": "none"}, "notes_on_the_results": {"notes": ["Four bands meet at the valence top, to within 5 meV.", "HSE06 puts the conduction bottom at Γ, so the electrons' masses may differ from these."]}, "run_times": {"this_property": ["r²SCAN single point with band energies, 5 runs (8 atoms, 98 k-points): from 7 s (bands at 1 k-point) to 19 s (bands at 134 k-points) on 4 vCPUs (Intel Xeon), summing to 60 s.", "r²SCAN single point with band energies, 2 runs (8 atoms, 98 k-points, bands at 320 k-points): 9 to 10 s each on 16 vCPUs (Intel Xeon).", "BoltzTraP2, band interpolation and Boltzmann transport (8 atoms, 8 bands, 340 irreducible k-points): 50 s on 4 vCPUs (AMD EPYC).", "Together these used 12 vCPU-minutes."]}}